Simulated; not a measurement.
{"formula": "SeO2", "space_group": "P4_2/mbc", "property": "point defect", "of": {"defect": "O vacancy", "site": ["O", "8h", 0.0586, 0.8278, 0]}, "method": {"name": "r²SCAN+rVV10 supercell at one k-point, searched from several starting structures in PBEsol, corrected for its size, and set against HSE06's band edges", "program": "VASP 6.6.1, with our DFT code for the band edges and the permittivity, and pydefect 0.10.1 for the correction", "known_error": "Seven anion vacancies' levels were 0.6 eV from measured ones on average; formation energies were 0.5 eV off for Schottky and Frenkel pairs, nearly all in halides, and a like calculation of neutral oxygen vacancies was 0.8 eV off."}, "notes": ["Charges from +2 to 0 were calculated, in a supercell of 48 atoms whose images lie 9.7 Å apart. There, at one mean-value k-point, away from Γ, VASP relaxed seven defect structures with PBEsol, and then, with r²SCAN+rVV10, the best at each charge that the defect held. A relaxation stops, often at its first step in the second functional, once it is predicted to gain under 4 meV more in the first or 8 meV in the second, and that gain is counted. One that runs out of steps may have up to 50 meV left. The size correction (after Kumagai and Oba) uses a static permittivity of 6.2 to 17.3 by axis.", "The remaining notes are on the crystal's structure and ground state.", "The gap in r²SCAN+rVV10 is typically 20 to 30% too narrow, by our tests."], "caution": "Some of these results are doubtful; see the notes after them.", "values": {"host_band_gap_eV": 5.07, "stable_charges": [2, 1, 0], "further_charges_may_be_stable": true, "transition_levels": [{"charges": "+2/+1", "above_valence_band_eV": 1.4, "below_conduction_band_eV": 3.67}, {"charges": "+1/0", "above_valence_band_eV": 1.66, "below_conduction_band_eV": 3.41}], "formation_energy_with_fermi_level_at_valence_band_top_eV": {"+2": -2.04, "+1": -0.63, "0": 1.02}, "formation_energy_with_fermi_level_in_mid_gap_eV": 1.02, "growth_for_these_energies": {"favours_the_defect": "most", "chemical_potentials_from_elements_at_0_K_eV": {"O": -1.13}, "in_equilibrium_with": ["elemental Se"]}, "opposite_growth": {"chemical_potentials_from_elements_at_0_K_eV": {"O": -1.1}, "in_equilibrium_with": ["O₂ gas at 1000 K and 1 bar"], "adds_to_formation_energy_eV": 0.03}, "unpaired_electrons": {"+2": 0, "+1": 1, "0": 0}, "capture_of_a_carrier": {"charge_before": 1, "captures": "electron", "zero_phonon_line_eV": 3.41, "relaxation_energy_eV": 0.91, "mean_phonon_energy_meV": 52, "huang_rhys_factor": 17.5, "classical_barrier_to_nonradiative_capture_eV": 1.71, "emission_peak_if_radiative_eV": 2.5, "emission_width_at_300_K_eV": 0.59}}, "structure": {"cell": {"a": 8.283, "c": 5.065}, "sites": [["Se", "8h", 0.1352, 0.207, 0], ["O", "8g", 0.3622, 0.8622, 0.25], ["O", "8h", 0.0586, 0.8278, 0]], "relaxed_in": "r²SCAN+rVV10", "starting_structure": "a measured one from the Crystallography Open Database"}, "ground_state": {"method": "r²SCAN+rVV10", "program": "our DFT code", "energy_above_hull_meV_per_atom": 0, "magnetic_order": "none"}, "notes_on_the_results": {"notes": ["The perfect crystal gains by a distortion that a defect or a carrier set off in another calculation, so it is probably unstable at 0 K, and these numbers are for the undistorted form.", "Aligned by the mean electrostatic potential, HSE06's valence-band top lies 0.62 eV below r²SCAN+rVV10's, and its conduction-band bottom 0.45 eV above r²SCAN+rVV10's, whose gap is 4.01 eV with the supercell's settings. Unless it is said below, a deep level stays put while those edges move, so its depth changes by that edge's shift.", "At a charge of +2, its nearest Se (at first 1.63 Å away) moves about 0.95 Å outwards. At a charge of +1, with one unpaired electron and 57% of the atoms' spin on one Se, its nearest Se (at first 1.63 Å away) moves about 0.1 Å outwards. At a charge of 0, its nearest Se (at first 1.63 Å away) moves about 0.2 Å inwards.", "At a charge of +1 the defect can capture an electron from the conduction-band bottom, which frees 3.41 eV. The atoms then move, by 5.0 amu^½ Å in mass-weighted distance, and give 0.91 eV to phonons, so the emission peaks at 2.50 eV. Of that relaxation, 0.27 eV is the correction for the cell's size, mostly for the ions' polarisation beyond it. The motion and its forces are only those within the cell. By the forces that set off that motion, the phonons' mean energy is 52 meV, and so the Huang–Rhys factor is 17. That makes the band 0.51 eV wide at half its height in the cold, and 0.59 eV at 300 K. The two states' parabolas cross 1.7 eV up, which is the classical barrier to capture without light. Any error in HSE06's gap passes into these energies. Stiff modes rule the phonons' mean energy, so the Huang–Rhys factor is a lower bound. In our tests in GaN, this method's emission peaks were 0.15 to 0.9 eV too low.", "It didn't settle on every site, so a lower one may have been missed. No run was made at a negative charge, since the search stops where PBEsol shows no level of the defect's own for more electrons, so such a state isn't ruled out.", "O₂ is taken as no richer than at 1000 K and 1 bar, and all else is at 0 K. With the Fermi level less than 1.02 eV above the valence-band top its energy is below zero, so it would form until it had pushed the Fermi level back.", "HSE06 often makes so wide a gap too narrow, by a few tenths of an eV or, in the widest, by over 2 eV, so levels may lie further from one edge or both than is given, and one just inside the true gap may be missed. The edges' error also passes into the formation energies of charged states, and of those with a shallow or localised carrier."]}, "run_times": {"this_property": ["Our DFT code, r²SCAN single point, 2 runs (24 atoms): 8 s (24 k-points) and 16 s (128 k-points) on 4 vCPUs.", "Our DFT code, r²SCAN single point with band energies (24 atoms, 24 k-points, bands at 38 k-points): 5 s on 16 vCPUs (AMD EPYC).", "Our DFT code, r²SCAN single point with band energies, 2 runs (24 atoms): 9 s (54 k-points, bands at 4 k-points) and 12 s (24 k-points, bands at 10 k-points) on 4 vCPUs (AMD EPYC).", "Our DFT code, HSE06 single point (24 atoms, 16 k-points): 33 s on 16 vCPUs (AMD EPYC).", "Our DFT code, r²SCAN DFPT Γ-point phonons, permittivity and Born charges with their ground state (24 atoms, 24 k-points, further k-points of its own for the field's response): 47 s on 16 vCPUs (AMD EPYC).", "pydefect, finite-size charge corrections, 8 runs: 2 to 3 s each on 4 vCPUs (AMD EPYC), summing to 18 s.", "Its runs, timed or not, include those on the perfect crystal, and any on an element, but not those behind its hull of competing phases."]}}